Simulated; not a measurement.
{"formula": "Y2Zr2O5S2", "space_group": "I4/mmm", "property": "electric field gradients and quadrupole couplings", "method": {"name": "r²SCAN", "program": "dft", "known_error": "In our tests on 74 crystals, 83 quadrupole couplings of various elements lay typically 10% from the measured ones, and within 25% four times in five, though small ones can be far off."}, "notes": ["The gradients are for atoms at rest. Vzz is the tensor's principal value of largest size. A coupling is the size of eQVzz/h, for the isotope's tabulated quadrupole moment Q (Stone, IAEA, INDC(NDS)-0833, 2021). A site's number counts its element's sites in the structure's order.", "The remaining notes are on the crystal's structure and ground state.", "The gap in r²SCAN is typically 20 to 30% too narrow, by our tests."], "values": {"sites": {"Y": {"Vzz_1e21_V_per_m2": 0.38, "asymmetry": 0.0}, "Zr": {"Vzz_1e21_V_per_m2": 4.81, "asymmetry": 0.0, "isotope": "91Zr", "quadrupole_coupling_size_MHz": 20.5, "highest_NQR_line_MHz": 6.14}, "O1": {"Vzz_1e21_V_per_m2": -0.145, "asymmetry": 0.0, "Vzz_axis": "along c (towards a neighbouring Zr)", "isotope": "17O", "quadrupole_coupling_size_MHz": 0.09, "highest_NQR_line_MHz": 0.027}, "O2": {"Vzz_1e21_V_per_m2": -0.54, "asymmetry": 0.1, "Vzz_axis": "along c", "isotope": "17O", "quadrupole_coupling_size_MHz": 0.336, "highest_NQR_line_MHz": 0.101}, "S": {"Vzz_1e21_V_per_m2": -0.77, "asymmetry": 0.0, "isotope": "33S", "quadrupole_coupling_size_MHz": 1.28, "highest_NQR_line_MHz": 0.642}}}, "structure": {"cell": {"a": 3.922, "c": 23.821}, "sites": [["Y", "4e", 0, 0, 0.3272], ["Zr", "4e", 0, 0, 0.0824], ["O", "2a", 0, 0, 0], ["O", "8g", 0, 0.5, 0.1083], ["S", "4e", 0, 0, 0.2077]], "relaxed_in": "r²SCAN", "starting_structure": "a calculated one from the Alexandria database"}, "ground_state": {"method": "r²SCAN", "program": "dft", "energy_above_hull_meV_per_atom": 36, "magnetic_order": "none"}, "notes_on_the_results": {"notes": ["By Löwdin's projections, O1's p orbital along the axis of Vzz holds 1.59 electrons, and the two across it 1.69 each on average; O2's p orbital along the axis of Vzz holds 1.70 electrons, and the two across it 1.66 each on average. These counts move charge from anions to cations, so they compare only between sites with like neighbours, and to about 0.03 electron. In our tests an imbalance of under 0.2 electron followed the gradient poorly."]}, "run_times": {"this_property": ["r²SCAN single point with electric field gradients (11 atoms, 200 k-points): 8 s on 4 vCPUs (AMD EPYC).", "r²SCAN single point (11 atoms, 200 k-points): 8 s on 4 vCPUs (AMD EPYC).", "Together these used 64 vCPU-seconds."]}}